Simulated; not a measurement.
{"formula": "Na3Tl3PuBr8", "space_group": "R-3m", "property": "relaxed structure and formation energy", "method": {"name": "r²SCAN+rVV10", "program": "dft", "known_error": "On compounds of Pa to Cm in our tests, with or without rVV10, it missed over 50 measured formation enthalpies by 0.07 to 0.08 eV per atom and 147 volumes by 2.2% on average."}, "notes": ["A learned potential took the relaxation's first steps, and DFT finished it. No distortion of lower symmetry was looked for, except any that an order of spins or orbitals brings, so the crystal may be unstable against one.", "The values with spin–orbit coupling rest on a further run, with no atom moved and the spins started along c. All the others leave it out. With Pa to Cm we haven't tested the coupling's effect on the formation energy against measurement, and it can differ much between functionals and between programs.", "The hull is built from a list of measured and predicted phases of these elements, in the same method. Most of those were relaxed by a learned potential and then loosely by DFT, which in a few left the potential's cell as it was.", "In our tests the cohesive energies of Th to Cm missed by up to 1 eV per atom.", "Without spin–orbit coupling, which lowers free atoms of Tl, Pb, Bi and Po, the cohesive energy is too high.", "The density takes Pu's mass number as 244.", "A label such as Br1 counts that element's sites, in the structure's order.", "The formation energy is relative to bcc Na, hcp Tl, distorted δ-Pu (not its usual form, antiferromagnetic in r²SCAN+rVV10, unlike the real metal) and solid Br₂.", "Our list of phases has no other structure of this formula, so none was compared.", "A partly filled 5f shell has several states in r²SCAN, and a calculation can end in one that is up to 0.1 eV per atom above the lowest, with another gap and another ranking of the magnetic orders. In our tests, r²SCAN's volumes for metals with moments on plutonium ran from 6% too small to 10% too large.", "The moments on plutonium are the spins alone, without the orbital moment, which opposes the spin and is usually as large or larger. The real moments on plutonium, and their order, may be quite different, and in many such metals they vanish. With five 5f electrons plutonium's real moment is about 1 μB at most, and with six it is zero, so a larger spin here doesn't mean a larger real moment.", "Plutonium has no stable isotope, so this crystal is radioactive.", "Its gap is called direct or indirect in the zone of the magnetic cell, which is twice as large as the crystal's primitive cell and folds its bands. r²SCAN puts the filled 5f levels of plutonium too high and the empty ones too low, so the real gap may be much wider than r²SCAN's, as it was by 1.5 to 2 eV in our tests of three dioxides.", "r²SCAN+rVV10 can choose the wrong magnetic order, or give one to a crystal that really has none."], "caution": "Some of these results are doubtful; see the notes after them.", "structure": {"cell": {"a": 8.535, "c": 23.18}, "sites": [["Na", "9d", 0.5, 0, 0.5], ["Tl", "9e", 0.5, 0, 0], ["Pu", "3b", 0, 0, 0.5], ["Br", "6c", 0, 0, 0.2362], ["Br", "18h", 0.1685, 0.8315, 0.5714]], "relaxed_in": "r²SCAN+rVV10", "before_relaxation": {"source": "a calculated one from the Alexandria database", "space_group": "R-3m", "cell": {"a": 8.784, "c": 23.44}, "sites": [["Na", "9d", 0.5, 0, 0.5], ["Tl", "9e", 0.5, 0, 0], ["Pu", "3b", 0, 0, 0.5], ["Br", "6c", 0, 0, 0.2367], ["Br", "18h", 0.1645, 0.8355, 0.5705]]}}, "values": {"formation_energy_eV_per_atom": -1.428, "energy_above_hull_meV_per_atom": 87, "cohesive_energy_eV_per_atom": 3.16, "band_gap_eV": 0.06, "gap_is_direct": false, "least_direct_gap_eV": 0.2, "density_g_per_cm3": 5.33, "volume_Å3_per_atom": 32.5, "magnetic_order": "antiferromagnetic", "kind_of_order_is_decided_in_this_method": false, "net_moment_μB_per_formula_unit": 0.0, "formation_energy_with_spin_orbit_eV_per_atom": -1.376, "band_gap_with_spin_orbit_eV": 0.0, "dimensions_of_bonding": 3, "is_polar": false, "nearest_neighbours_Å": {"Na–Br": 2.94, "Pu–Br": 2.99, "Tl–Br": 3.32}, "neighbours": {"Na": "6 Br (2 at 2.94 and 4 at 2.96 Å) [NaBr₆ octahedron]", "Tl": "6 Br (4 at 3.32 and 2 at 3.34 Å) [TlBr₆ octahedron, angles 80 to 100°]", "Pu": "6 Br at 2.99 Å [PuBr₆ octahedron]", "Br1": "3 Na at 2.94 Å and 3 Tl at 3.34 Å", "Br2": "2 Na at 2.96 Å, 1 Pu at 2.99 Å and 2 Tl at 3.32 Å"}, "lowest_mixture_of_other_formulas": [{"formula": "Tl2PuBr5", "space_group": "Pnma", "share_of_atoms": 0.533, "formation_energy_eV_per_atom": -1.49, "structure_is_from": "Alexandria"}, {"formula": "NaBr", "space_group": "Fm-3m", "share_of_atoms": 0.4, "formation_energy_eV_per_atom": -1.8, "structure_is_from": "the Materials Project"}, {"formula": "Tl", "share_of_atoms": 0.067}], "energy_above_that_mixture_meV_per_atom": 87}, "notes_on_the_results": {"notes": ["Through its 6 Br, Na shares edges with 4 Na, 4 Tl and 2 Pu, and corners with 6 Tl. Through its 6 Br, Tl shares edges with 4 Na, 4 Tl and 2 Pu, and corners with 6 Na. Through its 6 Br, Pu shares edges with 6 Na and 6 Tl.", "The magnetic order is undecided, since the lowest states are too close to rank with confidence.", "With spin–orbit coupling it has no gap, as the valence and conduction bands touch."]}, "run_times": {"relaxation_and_ground_state": ["The learned potential PET-OMat, first guess at the structure, which DFT may not use (15 atoms): 8 s on 4 vCPUs (Intel Xeon).", "r²SCAN+rVV10 single point (15 atoms, 25 k-points, spin-polarised): 2.0 min on 4 vCPUs (Intel Xeon).", "r²SCAN+rVV10 single point, 7 runs (spin-polarised, light settings): from 18 s (15 atoms, 4×4×4 k-mesh) to 1.8 min (30 atoms, 32 k-points) on 16 vCPUs (Intel Xeon), summing to 5.8 min.", "r²SCAN+rVV10 relaxation, 3 runs (spin-polarised): from 96 s (15 atoms, 6×6×6 k-mesh, 2 steps) to 14 min (30 atoms, 108 k-points, 2 steps) on 16 vCPUs (Intel Xeon), summing to 20 min.", "r²SCAN+rVV10 single point with band energies, 2 runs (30 atoms, 108 k-points, spin-polarised): 21 min (bands at 103 k-points) and 30 min (bands at 51 k-points) on 32 vCPUs (Intel Xeon).", "r²SCAN+rVV10 single point with band energies (30 atoms, 36 k-points, bands at 13 k-points, spin-polarised): 3.2 min on 16 vCPUs (AMD EPYC).", "r²SCAN+rVV10+SOC single point with band energies (30 atoms, 36 k-points, bands at 13 k-points): 35 min on 16 vCPUs (Intel Xeon).", "Together these used 45 vCPU-hours."]}}